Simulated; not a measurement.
{"formula": "CaLaGa3S7", "space_group": "P2_1", "property": "point defect", "of": {"defect": "S vacancy", "site": ["S", "2a", 0.1927, 0.0032, 0.1079]}, "method": {"name": "DD-RSH-CAM supercell at one k-point, with the atoms held where r²SCAN left them after a search in PBEsol, and corrected for its size", "program": "VASP 6.6.1, with our DFT code for the band gap and the permittivities, and pydefect 0.10.1 for the correction", "known_error": "Seven anion vacancies' levels were 0.2 eV from measured ones on average."}, "notes": ["Only the nearest neighbours are listed, so longer bonds may be left out.", "The remaining notes are on the crystal's structure and ground state.", "The gap in r²SCAN is typically 20 to 30% too narrow, by our tests."], "caution": "Some of these results are doubtful; see the notes after them.", "structure": {"cell": {"a": 6.238, "b": 9.572, "c": 9.63, "beta": 88.98}, "sites": [["Ca", "2a", 0.0386, 0, 0.4218], ["La", "2a", -0.0022, 0.2984, 0.1021], ["Ga", "2a", 0.4534, 0.4969, 0.8986], ["Ga", "2a", 0.4632, 0.7924, 0.5996], ["Ga", "2a", 0.5077, 0.1473, 0.7578], ["S", "2a", 0.184, 0.292, 0.3908], ["S", "2a", 0.1927, 0.0032, 0.1079], ["S", "2a", 0.276, 0.9823, 0.683], ["S", "2a", 0.2497, 0.5739, 0.0856], ["S", "2a", 0.2729, 0.2959, 0.8565], ["S", "2a", 0.2773, 0.7439, 0.4042], ["S", "2a", 0.2954, 0.623, 0.7284]], "relaxed_in": "r²SCAN", "starting_structure": "a calculated one from the Materials Project"}, "values": {"host_band_gap_eV": 3.95, "stable_charges": [2, 0], "further_charges_may_be_stable": true, "transition_levels": [{"charges": "+2/0", "above_valence_band_eV": 1.9, "below_conduction_band_eV": 2.05}]}, "ground_state": {"method": "r²SCAN", "program": "our DFT code", "energy_above_hull_meV_per_atom": 13, "magnetic_order": "none"}, "notes_on_the_results": {"notes": ["Charges from +2 to 0 were calculated, in a supercell of 48 atoms whose images lie 11.4 Å apart. There, at one mean-value k-point, away from Γ, VASP relaxed eight defect structures with PBEsol, and then, with r²SCAN, the best at each charge that the defect held. A relaxation stops, often at its first step in the second functional, once it is predicted to gain under 4 meV more in the first or 8 meV in the second, and that gain is counted. One that runs out of steps may have up to 50 meV left. The size correction (after Kumagai and Oba) uses a static permittivity of 10.6 to 15.1 by axis. Of three sites it is on the one that is lowest at a charge of +2, by 0.41 and 0.66 eV in PBEsol. Its other charges were started only there, and on another site its levels may differ. Of the seven sites that S has, only three were calculated.", "VASP then ran DD-RSH-CAM on three of the defect's structures and on the perfect cell, with the atoms held. Those are the states that were stable in r²SCAN or might become so, and the hybrid hasn't tested any other charge. The valence-band top is the perfect cell's highest level, moved by r²SCAN's step from its k-point to the true top, and the gap of 4.0 eV is DD-RSH-CAM's by our DFT code. DD-RSH-CAM's share of exact exchange falls from 100% at short range to 19% at long range, which is the inverse of the crystal's electronic permittivity, and is half way between at 0.4 Å.", "As the Fermi level rises through the gap, the defect's charge seems to go from +2 to 0. (+2/0) lies 1.90 eV above the valence-band top and 2.05 eV below the conduction-band bottom. It takes more than one electron at once, but there the charge +1 lies 0.09 eV higher, so near that a negative U isn't shown. No negative state was found to be stable in the gap.", "Counting from the valence-band top, the study from r²SCAN's energies, in HSE06's gap of 3.3 eV, has (+2/0) at 1.40 eV. That puts (+2/0) 1.93 eV below HSE06's conduction-band bottom.", "At a charge of +2, one S atom nearby moves 1.8 Å, to lie between two empty sites, and then has 2 Ga at 2.24 to 2.38 Å, while one other S atom moves 1.2 Å towards the site. At a charge of 0, its nearest Ga (at first 2.21 Å away) moves about 0.35 Å inwards.", "Much of the conduction-band bottom lies on La, whose 4f levels r²SCAN misplaces, so the defect's levels are less sure than usual. No run was made at a negative charge, since the search stops where PBEsol shows no level of the defect's own for more electrons, so such a state isn't ruled out.", "The study in r²SCAN has these doubts, which the hybrid hasn't tested. A separate search, for the crystal's doping limits, found this defect lower, with a formation energy at the valence-band top of 4.22 eV at a charge of −1 and 7.01 eV at −2, though perhaps on another site. So a stable charge or a level may be missing or wrong here."]}, "run_times": {"this_property": ["Our DFT code, r²SCAN DFPT permittivity and Born charges with their ground state (24 atoms, 24 k-points, further k-points of its own for the field's response): 40 s on 16 vCPUs (AMD EPYC).", "Our DFT code, RPA@r²SCAN dielectric matrix at one q-point with its ground state (24 atoms, 2 k-points, 2,399 empty bands, 100 eV screening cutoff): 4.3 min on 16 vCPUs (Intel Xeon).", "Our DFT code, DD-RSH-CAM single point (24 atoms, 16 k-points): 3.1 min on 32 vCPUs (Intel Xeon).", "Our DFT code, r²SCAN single point (24 atoms, 16 k-points): 17 s on 4 vCPUs (AMD EPYC).", "Our DFT code, HSE06 single point (24 atoms, 16 k-points): 99 s on 32 vCPUs (AMD EPYC).", "Our DFT code, r²SCAN single point with band energies (24 atoms, 45 k-points, bands at 4 k-points): 13 s on 16 vCPUs (AMD EPYC).", "Our DFT code, r²SCAN DFPT Γ-point phonons, permittivity and Born charges with their ground state (24 atoms, 24 k-points, further k-points of its own for the field's response): 3.7 min on 16 vCPUs (AMD EPYC).", "pydefect, finite-size charge corrections, 10 runs: 2 s each on 4 vCPUs, summing to 20 s.", "Its runs, timed or not, include those on the perfect crystal, and the semilocal search for the defect's structures."]}}